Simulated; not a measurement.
{"material": "amorphous Ti₁₅Bi₉Si₅Te₇₁ oxide", "family": "optical oxide films and glasses", "design": {"base": "Te", "second": "Ti", "second_percent": 15, "third": "Si", "third_percent": 5, "fourth": "Bi", "fourth_percent": 9}, "nominal_atomic_percent": {"Bi": 3.05, "O": 66.16, "Si": 1.69, "Te": 24.03, "Ti": 5.08}, "method": "One cell of this glass, which learned potentials quenched from the melt and DFT then relaxed. One cell's values scatter about the glass's. Springs kept the hot anions from pairing. So fast a quench leaves more disorder than a real glass has, and the composition may really crystallise or unmix. VASP then calculated the cells in r²SCAN+rVV10 at one k-point, without spin. A cell counts as relaxed if no force is over 0.15 eV/Å. A learned potential proposes how the ions follow a strain or a field, and directions in which it slides are pinned. That can leave one cell's modulus a fifth too high. The moduli are Voigt's averages, an upper bound. Neighbours are counted within 1.32 times the cation's usual distance to its three nearest anions, and their means are over the cations. The mean bond length averages each kind of bond's median. The formation energy is from the elements' crystals and molecules, whose runs had their own cutoff and k-meshes, with no correction. The electrons' responses are plain r²SCAN's. The spectrum is of independent electrons on a finer mesh, with the empty bands raised by HSE06's shift. Tauc's line is fitted where α is 30,000 to 200,000 per cm, and no gap is given where it ends well below the cells' lowest transitions. The index is at 633 nm, from ε∞ in a finite field, with that spectrum's dispersion.", "check_against_measurements": {"summary": "Against measurements on dense films and bulk glasses of oxides and oxynitrides, this method's mean error, and its root-mean-square error in a change, were: density 1% low and 5% (45 cases); Young's modulus 18% low and 21% (29 cases); index 1% high and 3% (34 cases); dielectric constant κ 3% low and 37% (76 cases); Tauc gap 13% low and 23% (31 cases, and 1 with no value). Over amorphous materials of all sorts, they were 1% high and 2% for 50 bond lengths, and 1% high and 13% for 53 coordination numbers. No formation energy or thermal conductivity was compared.", "properties": {"density": {"bar": "met", "least_change_taken_as_resolved": "12%"}, "Young's modulus": {"bar": "missed, with an error in a change of 21% (23% among films), against a bar of 11% and 64% for predicting no change", "least_change_taken_as_resolved": "26%"}, "refractive index": {"bar": "missed, with an error in a change of 4.1% among films, against a bar of 3.5% and 19% for predicting no change", "least_change_taken_as_resolved": "7%"}, "dielectric constant κ": {"bar": "missed, with an error in a change of 37% (45% among films), against a bar of 15% and 90% for predicting no change", "least_change_taken_as_resolved": "57%"}, "Tauc gap": {"bar": "missed, with an error in a change of 23%, against a bar of 9% and 39% for predicting no change", "least_change_taken_as_resolved": "26%"}, "mean bond length": {"bar": "missed, with an error in a change of 2.7% among films, against a bar of 2% and 22% for predicting no change", "least_change_taken_as_resolved": "4%"}, "mean coordination number": {"bar": "missed, with an error in a change of 13% (15% among films), against a bar of 10% and 69% for predicting no change", "least_change_taken_as_resolved": "17%"}}}, "atoms_in_the_cell": {"Bi": 4, "O": 66, "Si": 1, "Te": 24, "Ti": 5}, "density_g_per_cm3": 5.695, "youngs_modulus_gpa": 45.607, "mean_coordination": 4.412, "mean_bond_length_angstrom": 2.005, "formation_energy_ev_per_atom": -1.509, "bulk_modulus_gpa": 34.785, "shear_modulus_gpa": 17.795, "failures": [], "structure_from_the_learned_potential": {"cubic_cell_side_angstrom": 11.427, "positions_angstrom": {"Bi": [[1.003, 8.175, 3.78], [1.111, 3.009, 8.55], [4.326, 6.515, 3.09], [0.359, 0.152, 1.634]], "O": [[11.326, 6.281, 0.076], [5.468, 3.014, 4.061], [2.415, 6.914, 4.968], [3.162, 3.201, 10.671], [2.005, 0.22, 6.537], [3.726, 10.509, 8.102], [7.359, 7.309, 6.449], [7.412, 6.068, 10.806], [4.846, 9.136, 1.48], [10.414, 7.877, 6.393], [5.379, 5.525, 7.331], [6.066, 2.172, 0.062], [7.639, 2.78, 2.156], [2.394, 8.108, 7.934], [2.336, 5.923, 10.007], [1.691, 0.738, 9.906], [8.406, 0.947, 0.395], [2.007, 5.436, 7.391], [10.82, 1.609, 10.855], [2.547, 10.727, 0.94], [9.667, 7.348, 2.64], [4.752, 5.525, 10.964], [3.355, 1.236, 4.447], [8.272, 3.251, 10.127], [0.287, 10.028, 8.094], [3.71, 9.439, 10.414], [4.659, 1.47, 1.977], [10.404, 1.718, 2.181], [8.225, 5.239, 8.177], [5.827, 3.622, 9.256], [10.837, 10.319, 10.856], [9.725, 3.538, 4.432], [11.266, 1.399, 8.088], [9.277, 0.079, 8.917], [6.193, 11.003, 0.255], [7.562, 9.182, 1.611], [5.31, 7.962, 8.336], [4.523, 4.466, 2.02], [8.933, 9.683, 4.06], [10.573, 4.274, 8.675], [4.836, 1.129, 9.216], [6.06, 6.644, 1.706], [0.901, 9.39, 5.691], [0.533, 8.881, 1.48], [7.283, 3.982, 5.565], [6.673, 10.48, 8.674], [3.498, 9.507, 5.65], [1.744, 6.272, 2.316], [0.278, 3.481, 6.51], [8.843, 9.129, 7.764], [1.08, 8.336, 10.308], [5.401, 5.698, 4.813], [9.869, 5.589, 6.293], [6.259, 8.711, 10.657], [6.557, 1.583, 7.003], [8.221, 5.097, 3.144], [7.869, 1.389, 4.513], [5.909, 10.8, 5.339], [3.023, 4.179, 5.059], [0.963, 11.336, 3.761], [10.919, 4.566, 2.136], [9.525, 7.096, 9.155], [3.098, 2.471, 7.645], [1.818, 1.749, 1.113], [2.837, 8.948, 3.067], [5.399, 8.386, 4.048]], "Si": [[6.245, 9.424, 0.671]], "Te": [[5.392, 4.032, 5.861], [6.298, 5.1, 0.67], [7.432, 0.268, 5.977], [9.983, 5.43, 3.638], [3.028, 8.927, 0.684], [3.874, 2.865, 2.978], [9.808, 3.806, 6.949], [1.551, 1.227, 4.986], [9.566, 2.464, 0.655], [4.385, 9.967, 4.033], [10.576, 9.765, 6.571], [10.921, 8.435, 11.408], [4.212, 0.925, 7.428], [1.005, 5.14, 1.037], [1.577, 5.261, 5.547], [5.461, 7.238, 6.522], [1.229, 6.908, 8.836], [8.349, 9.954, 9.417], [3.048, 1.133, 11.205], [8.991, 5.232, 9.94], [6.724, 1.037, 1.547], [4.036, 4.473, 9.526], [6.756, 2.013, 9.675], [8.074, 8.264, 3.288]], "Ti": [[11.173, 0.3, 9.52], [5.151, 9.432, 9.281], [8.967, 6.98, 7.389], [7.948, 3.195, 3.983], [2.284, 9.738, 7.022]]}}, "structure_relaxed_by_dft": {"cubic_cell_side_angstrom": 11.504, "positions_angstrom": {"Bi": [[1.055, 8.465, 3.808], [1.189, 2.945, 8.593], [4.269, 6.565, 3.149], [0.444, 0.094, 1.555]], "O": [[11.424, 6.43, 0.166], [5.383, 3.066, 4.052], [2.462, 7.056, 5.007], [3.181, 3.28, 10.668], [1.936, 0.029, 6.662], [3.948, 10.56, 8.08], [7.434, 7.271, 6.435], [7.532, 6.084, 11.022], [4.922, 9.242, 1.429], [10.436, 7.861, 6.554], [5.403, 5.561, 7.319], [6.132, 2.169, 0.015], [7.657, 2.841, 2.17], [2.586, 8.198, 8.092], [2.372, 5.981, 10.036], [1.731, 0.866, 9.899], [8.472, 0.998, 0.448], [2.055, 5.563, 7.408], [10.873, 1.613, 10.92], [2.611, 10.808, 0.85], [9.751, 7.47, 2.855], [4.776, 5.636, 10.995], [3.244, 0.912, 4.42], [8.313, 3.327, 10.264], [11.426, 10.039, 8.44], [3.807, 9.482, 10.453], [4.683, 1.592, 1.909], [10.522, 1.671, 2.172], [8.226, 5.278, 8.331], [5.878, 3.737, 9.408], [11.106, 10.509, 11.108], [9.752, 3.576, 4.47], [11.338, 1.368, 8.131], [9.266, 0.094, 9.101], [6.34, 11.086, 0.246], [7.625, 9.194, 1.627], [5.504, 8.007, 8.337], [4.28, 4.492, 2.029], [8.713, 9.747, 4.186], [10.621, 4.271, 8.75], [4.877, 1.283, 9.18], [5.998, 6.656, 1.707], [0.932, 9.235, 6.083], [0.555, 8.98, 1.525], [7.26, 3.971, 5.566], [6.707, 10.6, 8.812], [3.57, 9.606, 5.528], [1.643, 6.401, 2.477], [0.286, 3.506, 6.55], [8.776, 9.199, 7.811], [1.159, 8.411, 10.416], [5.463, 5.742, 4.803], [9.872, 5.561, 6.406], [6.36, 8.78, 10.711], [6.587, 1.479, 6.948], [8.278, 5.16, 3.18], [7.846, 1.41, 4.443], [5.963, 10.833, 5.299], [3.066, 4.355, 5.034], [0.885, 10.994, 3.909], [10.946, 4.665, 2.188], [9.564, 7.133, 9.239], [3.05, 2.396, 7.546], [1.872, 1.78, 1.036], [2.951, 9.033, 3.011], [5.45, 8.438, 4.001]], "Si": [[6.348, 9.505, 0.65]], "Te": [[5.379, 4.084, 5.83], [6.292, 5.161, 0.645], [7.501, 0.233, 5.874], [10.021, 5.493, 3.726], [3.127, 9.019, 0.652], [3.815, 2.886, 2.958], [9.94, 3.771, 7.019], [1.496, 0.902, 5.028], [9.699, 2.455, 0.68], [4.524, 10.068, 3.934], [10.635, 9.729, 6.749], [11.084, 8.565, 11.479], [4.332, 0.958, 7.417], [0.968, 5.276, 1.165], [1.63, 5.42, 5.569], [5.557, 7.271, 6.538], [1.332, 7.02, 8.871], [8.362, 9.995, 9.487], [3.085, 1.222, 11.191], [9.089, 5.268, 10.024], [6.773, 1.099, 1.526], [4.068, 4.579, 9.572], [6.837, 2.134, 9.727], [8.045, 8.276, 3.336]], "Ti": [[11.151, 0.272, 9.537], [5.227, 9.462, 9.303], [8.988, 6.96, 7.485], [7.994, 3.253, 3.987], [2.531, 9.732, 6.976]]}}, "run_times": ["melt and quench on the learned potential PET-MAD-S 1.6 (with VASP's single points, to correct its pressure), 6 runs (98 to 103 atoms): 5,442 to 6,014 s each on 4 vCPUs (AMD EPYC).", "r²SCAN+rVV10 relaxation in VASP, 6 runs (98 to 103 atoms): 427 to 1,624 s each on 16 vCPUs (AMD EPYC, Intel Xeon).", "r²SCAN response to a field in VASP, 4 runs (98 to 103 atoms): 845 to 1,872 s each on 16 vCPUs (AMD EPYC, Intel Xeon).", "r²SCAN response to a field in VASP (again, by damped steps, as the Born charges had missed their sum rule) (100 atoms): 2,418 s on 16 vCPUs (AMD EPYC).", "r²SCAN+rVV10 force constants in VASP, 4 runs (98 to 103 atoms): 550 to 703 s each on 16 vCPUs (AMD EPYC, Intel Xeon).", "r²SCAN+rVV10 elastic constants in VASP, 6 runs (98 to 103 atoms): 772 to 1,563 s each on 16 vCPUs (AMD EPYC, Intel Xeon).", "HSE06 levels in VASP, 4 runs (98 to 103 atoms): 183 to 309 s each on 16 vCPUs (AMD EPYC, Intel Xeon).", "r²SCAN optical spectrum in VASP, 4 runs (98 to 103 atoms): 593 to 729 s each on 16 vCPUs (AMD EPYC, Intel Xeon)."]}